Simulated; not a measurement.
{"formula": "ScP2O7", "space_group": "P2_1", "property": "relaxed structure and formation energy", "method": {"name": "r²SCAN", "program": "dft", "known_error": "On oxides and halides in our tests, it missed measured formation enthalpies by 0.07 eV per atom and volumes by 1% on average. Its competing phases and elements may have used any of our builds. Put on one zero, their energies agreed within 0.13 meV per atom in nine of ten, but about one magnetic run in fifty ended in another state."}, "notes": ["A learned potential took the relaxation's first steps, and DFT finished it. No distortion of lower symmetry was looked for, except any that an order of spins or orbitals brings, so the crystal may be unstable against one.", "The hull is built from a list of measured and predicted phases of these elements, in the same method. Most of those were relaxed by a learned potential and then loosely by DFT, which in a few left the potential's cell as it was.", "In our tests the cohesive energies of 22 transition metals missed by 0.4 eV per atom on average, and a compound carries its elements' errors in proportion.", "A label such as P1 counts that element's sites, in the structure's order.", "The formation energy is relative to hcp Sc (ferromagnetic in r²SCAN, unlike the real metal; the moments lower that metal by about 40 meV per Sc atom), black P (measured enthalpies usually start from red P or else from white P, which lies higher) and O₂ molecules.", "Our list of phases has no other structure of this formula, so none was compared.", "By the formula's charges, its anions' p bands have holes, which r²SCAN tends to spread too far. A real crystal would probably trap those, on single anions or between two, and so have a wider gap.", "r²SCAN can choose the wrong magnetic order, or give one to a crystal that really has none."], "caution": "Some of these results are doubtful; see the notes after them.", "values": {"formation_energy_eV_per_atom": -2.572, "energy_above_hull_meV_per_atom": 125, "cohesive_energy_eV_per_atom": 5.64, "band_gap_eV": 0.12, "gap_is_direct": false, "least_direct_gap_eV": 0.26, "density_g_per_cm3": 2.44, "volume_Å3_per_atom": 14.93, "magnetic_order": "ferromagnetic", "kind_of_order_is_decided_in_this_method": false, "net_moment_μB_per_formula_unit": 1.0, "dimensions_of_bonding": 3, "is_polar": true, "nearest_neighbours_Å": {"P–O": 1.5, "Sc–O": 2.06}, "neighbours": {"Sc": "6 O at 2.06 to 2.11 Å [ScO₆ octahedron, angles 84 to 96°]", "P1 and P2": "4 O at 1.50 to 1.61 Å", "O1, O2, O3, O4, O6 and O7": "1 P at 1.50 to 1.52 Å and 1 Sc at 2.06 to 2.11 Å (P–O–Sc 136 to 157°)", "O5": "2 P at 1.60 and 1.61 Å (128° apart)"}, "lowest_mixture_of_other_formulas": [{"formula": "ScP3O9", "space_group": "I-43d", "share_of_atoms": 0.65, "formation_energy_eV_per_atom": -2.686, "structure_is_from": "the Materials Project"}, {"formula": "ScPO4", "space_group": "I4_1/amd", "share_of_atoms": 0.3, "formation_energy_eV_per_atom": -3.164, "structure_is_from": "the Materials Project"}, {"formula": "O2", "space_group": "C2/m", "share_of_atoms": 0.05, "formation_energy_eV_per_atom": -0.028, "structure_is_from": "the Materials Project"}], "energy_above_that_mixture_meV_per_atom": 125}, "structure": {"cell": {"a": 5.149, "b": 8.456, "c": 7.112, "beta": 105.42}, "sites": [["Sc", "2a", 0.2062, 0, 0.2306], ["P", "2a", 0.2616, 0.2607, 0.6166], ["P", "2a", 0.3839, 0.6837, 0.0069], ["O", "2a", 0.0312, 0.3274, 0.6885], ["O", "2a", 0.1538, 0.5654, 0.9674], ["O", "2a", 0.1629, 0.1608, 0.4375], ["O", "2a", 0.2809, 0.8502, 0.0133], ["O", "2a", 0.4289, 0.1419, 0.7806], ["O", "2a", 0.4498, 0.1623, 0.1374], ["O", "2a", 0.4488, 0.3937, 0.5932]], "relaxed_in": "r²SCAN", "before_relaxation": {"source": "a calculated one from the Alexandria database", "space_group": "P2_1", "cell": {"a": 5.181, "b": 8.577, "c": 7.169, "beta": 105.28}, "sites": [["Sc", "2a", 0.2033, 0, 0.2286], ["P", "2a", 0.264, 0.2622, 0.6136], ["P", "2a", 0.3836, 0.6827, 0.0099], ["O", "2a", 0.0328, 0.331, 0.6828], ["O", "2a", 0.1532, 0.5656, 0.9717], ["O", "2a", 0.1669, 0.1633, 0.4342], ["O", "2a", 0.2803, 0.8485, 0.0147], ["O", "2a", 0.4277, 0.1427, 0.7773], ["O", "2a", 0.449, 0.1597, 0.134], ["O", "2a", 0.4544, 0.3935, 0.5917]]}}, "notes_on_the_results": {"notes": ["Through its 6 O, Sc shares corners with 6 P. Through its 4 O, each P shares corners with 3 Sc and 1 P (P–O–P 128°).", "The magnetic order is undecided, since the lowest states are too close to rank with confidence.", "The band gap is indirect, from Γ to the zone-boundary point k = (0.5, 0, 0). Both edges of the gap belong to the minority spin. The least direct gap within one spin lies at Γ. Here k is in the reciprocal axes of the conventional cell."]}, "run_times": {"relaxation_and_ground_state": ["The learned potential PET-MAD, first guess at the structure, which DFT may not use (20 atoms): 17 s on 4 vCPUs (AMD EPYC).", "r²SCAN single point, 4 runs (20 atoms): from 12 s (40 k-points, light settings) to 33 s (40 k-points, spin-polarised, light settings) on 4 vCPUs (AMD EPYC), summing to 95 s.", "r²SCAN single point, 21 runs (spin-polarised): from 9 s (20 atoms, 48 k-points, light settings) to 58 s (40 atoms, 60 k-points) on 16 vCPUs (AMD EPYC), summing to 7.0 min.", "r²SCAN relaxation (20 atoms, 144 k-points, spin-polarised, 7 steps): 47 s on 16 vCPUs (AMD EPYC).", "r²SCAN single point with band energies, 2 runs (20 atoms, 120 k-points, spin-polarised): 23 s (bands at 16 k-points) and 48 s (bands at 128 k-points) on 16 vCPUs (AMD EPYC).", "Together these used 2.5 vCPU-hours."]}}